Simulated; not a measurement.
{"formula": "LiBa2Al(CN2)4", "space_group": "P2_12_12_1", "property": "orbital make-up of the electronic states", "method": {"name": "r²SCAN, with Löwdin's projections of the states", "program": "our DFT code", "known_error": "In our tests on 61 crystals, our DFT code and VASP agreed within 0.05 eV on a centre and 1 point on a share nine times in ten, but another choice of orbitals often changes a share by 10 to 60% of itself, and typically moves a centre by 0.1 eV, or by 0.3 for an early metal's d and 0.7 for a metal's p."}, "notes": ["Our DFT code projects the states on free atoms' orbitals, made orthogonal by Löwdin's method, and our own script averages over energy, so counts and shares are approximate.", "A shell's centre is the mean energy of the middle 80% of its filled states, over all its element's atoms, and its marks are the means around their 10% and 90% points. Its count includes its share of the bonds, so a formally empty shell has one too.", "What a shell has below the lowest energy that is counted, as in the 2s bands of N, O and F, is left out, so its count can be short.", "Energies are from the valence-band top, and states are counted down to −12 eV, or −17 for Ba 5p. A shell may have gaps between its marks, so its centre is a mean and needn't be a level. Weight in a distant band can pull a mark far out, and the centre too.", "The shares of the highest filled and the lowest empty state are means over any states that are degenerate with them. Those within 0.3 eV can differ, since a flatter band nearby can outweigh that state.", "The rest of the states lies in shells that aren't named, such as most elements' outer s, or in no orbital, as between the atoms. Most metals' empty p shells aren't projected on, so their neighbours' counts and shares take in part of that weight.", "The empty d shell of Ba is projected on for the shares, and not for the counts.", "The d shell of Ba is wide enough to take in part of the neighbours' states, so its weight in the filled states can be too high.", "These states are calculated without spin–orbit coupling, which would split Ba 5p.", "The remaining notes are on the crystal's structure and ground state.", "The gap in r²SCAN is typically 20 to 30% too narrow, by our tests."], "structure": {"cell": {"a": 6.89, "b": 11.814, "c": 11.886}, "sites": [["Li", "4a", 0.034, 0.1261, 0.1696], ["Ba", "4a", 0.2055, 0.8773, 0.4134], ["Ba", "4a", 0.2139, 0.3794, 0.5936], ["Al", "4a", 0.0274, 0.6222, 0.8331], ["C", "4a", 0.1606, 0.4182, 0.8768], ["C", "4a", 0.1597, 0.9236, 0.1107], ["C", "4a", 0.2206, 0.672, 0.6417], ["C", "4a", 0.2344, 0.1802, 0.3645], ["N", "4a", 0.0593, 0.989, 0.0589], ["N", "4a", 0.0744, 0.4978, 0.9246], ["N", "4a", 0.1081, 0.6014, 0.6857], ["N", "4a", 0.1209, 0.1071, 0.3377], ["N", "4a", 0.1459, 0.7471, 0.8958], ["N", "4a", 0.169, 0.2624, 0.0978], ["N", "4a", 0.2378, 0.1438, 0.6656], ["N", "4a", 0.2425, 0.3418, 0.8296]], "relaxed_in": "r²SCAN", "starting_structure": "a calculated one from the Materials Project"}, "values": {"filled_shells": {"Ba 5p": {"electrons_per_atom": 6.0, "centre_eV": -11.21, "lower_mark_eV": -11.3, "upper_mark_eV": -10.2}, "Al 3p": {"electrons_per_atom": 0.9, "centre_eV": -5.31, "lower_mark_eV": -7.3, "upper_mark_eV": -1.0}, "C 2p": {"electrons_per_atom": 1.9, "centre_eV": -4.41, "lower_mark_eV": -5.5, "upper_mark_eV": -3.6}, "N 2p": {"electrons_per_atom": 4.1, "centre_eV": -2.86, "lower_mark_eV": -6.2, "upper_mark_eV": -0.3}}, "shares_within_0.3_eV_of_the_valence_band_top_percent": {"N 2p": 94, "Ba 5d": 2, "the rest": 3}, "shares_within_0.3_eV_of_the_conduction_band_bottom_percent": {"Ba 5d": 64, "C 2p": 9, "N 2p": 7, "Al 3p": 2, "the rest": 18}, "shares_of_the_highest_filled_state_percent": {"N 2p": 95, "Ba 5d": 1, "the rest": 3}, "shares_of_the_lowest_empty_state_percent": {"Ba 5d": 72, "C 2p": 8, "N 2p": 8, "Al 3p": 3, "the rest": 8}}, "ground_state": {"method": "r²SCAN", "program": "our DFT code", "energy_above_hull_meV_per_atom": 0, "magnetic_order": "none"}, "notes_on_the_results": {"notes": ["The highest energy at which Ba 5p holds most of the states is −11.08 eV, and the next band begins 3.30 eV above that."]}, "run_times": {"this_property": ["Our DFT code, r²SCAN single point with density of states, 2 runs (64 atoms, 36 k-points, 200-point k-mesh for the density of states): 4.7 to 5.9 min each on 16 vCPUs (AMD EPYC).", "Of these, the runs added for the analysis of the shells (methods run: r²SCAN) used 76 vCPU-minutes.", "Of these, the runs added for the analysis of the band edges (methods run: r²SCAN) used 95 vCPU-minutes.", "A calculation may also rest on runs that weren't added for it."]}}